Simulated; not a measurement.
{"formula": "Mg3WN4", "space_group": "Pmn2_1", "property": "band gap under pressure", "method": {"name": "r²SCAN, from cells of slightly less and more volume with the shape and atoms relaxed, at 0 K", "program": "dft", "known_error": "In our tests of r²SCAN on nine mostly stiff crystals without moments, the gap's dE/d ln V was on average 1.0 eV from the measured one and its dE/dP 7 meV per GPa, though a soft crystal's error per GPa can be many times that."}, "notes": ["The slopes leave out spin–orbit coupling, which can change them.", "The remaining notes are on the crystal's structure and ground state.", "The gap in r²SCAN is typically 20 to 30% too narrow, by our tests."], "caution": "Some of these results are doubtful; see the notes after them.", "structure": {"cell": {"a": 6.734, "b": 5.821, "c": 5.244}, "sites": [["Mg", "2a", 0, 0.1622, 0], ["Mg", "4b", 0.2477, 0.3312, 0.4994], ["W", "2a", 0, 0.8295, 0.4911], ["N", "2a", 0, 0.1361, 0.5978], ["N", "2a", 0, 0.8271, 0.1378], ["N", "4b", 0.2308, 0.6772, 0.5986]], "relaxed_in": "r²SCAN", "starting_structure": "a calculated one from the Open Quantum Materials Database"}, "values": {"gap_slope_with_pressure_meV_per_GPa": null, "gap_slope_with_log_volume_eV": null, "least_direct_gap_slope_with_log_volume_eV": -2.34, "hydrostatic_bulk_modulus_GPa": 128}, "ground_state": {"method": "r²SCAN", "program": "dft", "energy_above_hull_meV_per_atom": 0, "band_gap_eV": 4.12, "band_gap_with_spin_orbit_eV": 4.06, "magnetic_order": "none"}, "notes_on_the_results": {"notes": ["With 2% less and more volume (steps of 0.02 in ln V), and the shape and atoms relaxed, the pressure changes by +2.64 and −2.47 GPa, which is a bulk modulus of 128 GPa. Each 1% of volume changes a by 0.24%, b by 0.25% and c by 0.51%.", "The r²SCAN gap changes by +51 meV when squeezed and by −65 meV when stretched. Those make no single slope, as the bottom of the conduction bands moves to another k-point when stretched. The squeezed side alone gives a dE/d ln V of −2.55 eV and the stretched side −3.26, and neither counts as a result.", "The least direct gap changes by +47 meV when squeezed and by −47 meV when stretched, so its dE/d ln V is −2.34 eV and its dE/dP is 18.3 meV per GPa."]}, "run_times": {"this_property": ["r²SCAN relaxation in a fixed cell, 8 runs (16 atoms, 200 k-points): from 9 s (1 step) to 54 s (5 steps) on 16 vCPUs, summing to 4.2 min.", "r²SCAN single point with band energies, 3 runs (16 atoms, 48 k-points, bands at 45 k-points): 17 to 18 s each on 4 vCPUs (AMD EPYC), summing to 53 s.", "Together these used 70 vCPU-minutes."]}}